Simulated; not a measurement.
{"formula": "Sc3Cu2In3", "space_group": "P-62m", "property": "Bader charges", "method": {"name": "r²SCAN, with Bader's analysis of the density", "program": "our DFT code", "known_error": "In our tests on over 100 crystals, our DFT code's and VASP's mean charges of an element differed by 0.01 e in the median, and by about 0.3 e at most, in perchlorates, where our DFT code's match a calculation with all the electrons."}, "notes": ["A Bader charge is not an oxidation state: in a salt it's usually smaller, and in an alloy it also counts how the atoms share the space.", "Our own script averages the atoms' charges, and gives any maximum of the density on a bond between two like atoms of a non-metal or metalloid to those atoms.", "Electrons between the atoms, as in an electride, count as an atom's unless the density has a maximum there."], "structure": {"cell": {"a": 7.238, "c": 3.475}, "sites": [["Sc", "3f", 0.4138, 0, 0], ["Cu", "2d", "1/3", "2/3", 0.5], ["In", "3g", 0.7567, 0, 0.5]], "relaxed_in": "r²SCAN", "starting_structure": "a calculated one from the Alexandria database"}, "values": {"mean_charges_e": {"Sc": 1.5, "Cu": -1.21, "In": -0.69}, "mean_basin_volumes_Å3": {"Sc": 12.0, "Cu": 20.6, "In": 26.8}}, "ground_state": {"method": "r²SCAN", "program": "our DFT code", "energy_above_hull_meV_per_atom": 22, "magnetic_order": "none"}, "run_times": {"this_property": ["Our DFT code, r²SCAN single point with Bader charges (8 atoms, 686 k-points): 14 s on 4 vCPUs (AMD EPYC)."]}}